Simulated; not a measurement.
{"fragment": "CHNH2", "formula": "CH3N", "face": "HfN(100)", "about": "Part of a network of reactions for the thermal atomic layer deposition of HfN on itself. The slab was cut from the crystal at rev-vdW-DF2's lattice (a = 4.529 Å), and is 6.9 Å thick, with its lowest 50% of atoms held and Hf and N outermost. In rev-vdW-DF2 it had the lowest surface energy of 6 endings with the film's own formula, of 6 low-index faces that aren't polar, each in its smallest cell. In rev-vdW-DF2's tests of this slab with Cl, CO and an adatom, a finer k-mesh than the energies' moved an energy of adsorption by up to 0.02 eV (1.1%), a wider cell (where the site was the same) by 0.01 eV (0.6%), and more held layers by 0.07 eV (3.0%), where the percentages are of those energies' mean size. Its low work function can bring the program's warning of density in the vacuum, but 7.5 Å more vacuum moved the energies of NH₃, NH₂ and Br by at most 0.001 eV (0.1% of their binding). Vibrations are taken on a rigid slab, so by the reduced mass the stretch of a bond to one of its N, other than H's, can be a quarter or more too low.", "method": "Plane-wave PAW DFT. rev-vdW-DF2 made the structures and vibrations, from starts that learned potentials proposed, and r²SCAN+rVV10, optB88-vdW and RPBE are single points on those structures. optB88-vdW is close kin to rev-vdW-DF2, so their agreement shows little, and RPBE has no dispersion, so it binds large fragments too weakly. A star marks what is adsorbed. Each fragment is alone in its cell on a clean face, where a film that grows is crowded and rough. Energies are electronic, with no zero-point energy unless they say so. The slab is Hf40N40, with its lowest 40 atoms held, in a cell of 1.03 nm² by 25 Å, with a dipole correction. Its k-mesh is 2×2 shifted for structures and 3×3 for energies, which are extrapolated from a Gaussian smearing of 0.2 eV. Each energy had a search for lower electronic states. rev-vdW-DF2's also tested for a magnet, and the other methods have spin only where it found one. Free molecules and solids were relaxed in rev-vdW-DF2 too, in cells and meshes of their own, and each method has one cutoff for them and the slab. Atoms count as bonded within 1.22 times the sum of their covalent radii plus 0.1 Å, and hollows of different stacking aren't told apart. Wavenumbers are with the slab held still, so by the reduced mass the stretch of a bond to one of its atoms is too low, by up to about half where that atom is much the lighter.", "search": "The learned potential PET-MAD relaxed 40 starts, which were made by docking it at random sites. It then tried 16 changes to the lowest. Another learned potential relaxed 96 more starts. DFT relaxed 5 of the proposed structures.", "known_errors": ["Against 9 binding energies of H, O and small molecules on Ru, Rh and Ir, derived from measurements, the mean absolute error was 0.33 eV (29% of the mean size) in rev-vdW-DF2, 0.49 (43%) in r²SCAN+rVV10, 0.33 (29%) in optB88-vdW and 0.29 (25%) in RPBE. In rev-vdW-DF2, all of them were too strong. RPBE's error is mostly that of NH₃ and two alkanes, which it binds too weakly or not at all. In rev-vdW-DF2, 7 differences between them of over 0.2 eV (0.61 on average) were 25% off, and 100% had the right sign. So rev-vdW-DF2 missed our pass mark (0.2 eV and 25%, with differences under 50% off and 85% right in sign). Trends between faces are barely tested. No measured case had a halogen, a precursor or a large ligand, or was on Mo or a compound.", "A random 75 early fragments were searched again, about three times as hard and from another seed. In rev-vdW-DF2 that found a state over 0.1 eV lower (3% of a mean formation energy) in 6 of them, by at most 0.8 eV. The larger ones among them had had about 50 to 65 starts on PET-MAD, where later ones have 112."], "formation_energy_eV": {"reaction": "CH4(g) + NH3(g) → CHNH2* + 2 H2(g)", "rev-vdW-DF2": 1.56, "r²SCAN+rVV10": 1.48, "optB88-vdW": 1.42, "RPBE": 2.33, "range": "0.91 eV, 54% of their mean size (0.14 eV without RPBE)", "signs": "agree"}, "in_rev-vdW-DF2": {"bonded": "C to 2 Hf; N to 1 Hf", "bonds_to_the_slab_Å": {"C1–Hf(s)": [2.24, 2.37], "N3–Hf(s)": [2.36]}, "own_bonds_Å": {"C1–H2": 1.11, "C1–N3": 1.46, "N3–H4": 1.03, "N3–H5": 1.02}, "bader_charge_e": -0.86, "bader_charges_e": {"C1": -0.4, "H2": -0.04, "N3": -1.09, "H4": 0.33, "H5": 0.35}, "work_function_eV": {"clean": 2.87, "with_it": 2.79}, "d_band_centre_of_the_bonded_atoms_when_clean_eV": 1.44, "largest_move_of_a_slab_atom_Å": 0.27, "wavenumbers_cm-1": "154 207 272 340 462 550 647 830 1010 1022 1285 1539 2909 3275 3417", "poses_and_their_eV_above_it_on_the_structures_mesh": [["C to 2 Hf; N to 1 Hf", 0.0], ["C to 1 Hf; N to 1 Hf", 0.11], ["C to 2 Hf and 1 N; N to 1 Hf", 0.28], ["C to 2 Hf; N to 1 Hf", 0.29], ["C to 1 Hf", 0.32]], "structure_Å": "C1 0.00 0.00 1.85; H2 0.48 -0.88 2.30; N3 0.75 1.17 2.29; H4 0.20 2.02 2.42; H5 1.34 1.03 3.11; Hf(s) 1.48 0.64 0.10; Hf(s) -1.39 -0.31 0.12"}, "run_times": ["a search for a fragment's poses with the learned potential PET-MAD (85 atoms): 112 s on 16 vCPUs (AMD EPYC).", "relaxations with a learned potential, and not DFT (85 atoms): 11 s on one shared H100.", "rev-vdW-DF2 relaxation of a slab, 6 runs (80 to 85 atoms): 41 to 295 s each on 16 vCPUs (AMD EPYC, Intel Xeon).", "rev-vdW-DF2 single point on a slab, with a search for lower electronic states, 3 runs (80 to 85 atoms): 50 to 786 s each on 16 vCPUs (AMD EPYC, Intel Xeon).", "r²SCAN+rVV10 single point on a slab, with a search for lower electronic states, 2 runs (80 to 85 atoms): 185 to 667 s each on 16 vCPUs (AMD EPYC, Intel Xeon).", "optB88-vdW single point on a slab, with a search for lower electronic states, 2 runs (80 to 85 atoms): 68 to 87 s each on 16 vCPUs (AMD EPYC).", "RPBE single point on a slab, with a search for lower electronic states, 2 runs (80 to 85 atoms): 60 to 131 s each on 16 vCPUs (AMD EPYC).", "rev-vdW-DF2 force constants of an adsorbate by finite differences in the DFT code (85 atoms): 1,044 s on 16 vCPUs (Intel Xeon)."]}